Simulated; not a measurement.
{"formula": "Mg2Ga2S5", "space_group": "P-3m1", "property": "spin–orbit splittings at the band edges", "method": {"name": "r²SCAN with spin–orbit coupling", "program": "dft", "known_error": "In our tests on 11 semiconductors with no atom heavier than tellurium, r²SCAN's split-off energies were typically 5% under the measured ones (in Carrier and Wei, arXiv:cond-mat/0403409), while its gaps are usually too narrow, and its spin splittings have had only one test against measurement (Sakano et al., arXiv:1205.3005)."}, "notes": ["The bands, and so the gap, were made self-consistent with spin–orbit coupling, with no atom moved.", "The crystal has an inversion, which with time reversal keeps every level twofold, so no band's spins are split.", "The remaining notes are on the crystal's structure and ground state.", "The gap in r²SCAN+rVV10 is typically 20 to 30% too narrow, by our tests."], "values": {"r²SCAN_gap_without_the_coupling_eV": 1.83, "r²SCAN_gap_with_the_coupling_eV": 1.8, "valence_top_at": "Γ", "conduction_bottom_at": "Γ", "valence_spin_splitting_meV": 0, "valence_spin_splitting_coefficient_α_eV_Å": 0, "conduction_spin_splitting_meV": 0, "conduction_spin_splitting_coefficient_α_eV_Å": 0}, "structure": {"cell": {"a": 3.691, "c": 15.213}, "sites": [["Mg", "2d", "1/3", "2/3", 0.0993], ["Ga", "2d", "1/3", "2/3", 0.6693], ["S", "1a", 0, 0, 0], ["S", "2d", "1/3", "2/3", 0.3957], ["S", "2d", "1/3", "2/3", 0.8126]], "relaxed_in": "r²SCAN+rVV10", "starting_structure": "a calculated one from the Materials Project"}, "ground_state": {"method": "r²SCAN+rVV10", "program": "dft", "energy_above_hull_meV_per_atom": 8, "magnetic_order": "none"}, "notes_on_the_results": {"notes": ["Without the coupling, neither edge is a threefold level that lies clear of the other bands, so no split-off energy is given."]}, "run_times": {"this_property": ["r²SCAN single point, 2 runs (9 atoms): 5 s (72 k-points) and 9 s (300 k-points) on 4 vCPUs (AMD EPYC).", "r²SCAN single point with band energies, 2 runs (9 atoms, 72 k-points): 6 s (bands at 4 k-points) and 10 s (bands at 73 k-points) on 4 vCPUs (AMD EPYC).", "r²SCAN+SOC single point with band energies (9 atoms, 72 k-points, with a search for the band edges over many further k-points): 5 s on 16 vCPUs (AMD EPYC).", "Together these used 3.3 vCPU-minutes."]}}